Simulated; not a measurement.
{"material": "amorphous Ti₀.₇Ba₀.₃O₁.₇ on 4H-SiC", "family": "amorphous insulators on GaN and silicon carbide", "design": {"channel": "4H-SiC", "host": "Ti", "guest": "Ba", "share": 0.3, "nitrogen": 0}, "what": "one periodic stack of amorphous Ti₀.₇Ba₀.₃O₁.₇ and 4H-SiC(0001), with two interfaces", "formula": "Ba10Ti24C120H24O70Si120", "method": "Quenched from the melt with the learned potential PET-MAD, and partly relaxed in r²SCAN with the channel's inner planes held. The barriers use this stack's line-up, HSE06 edges for the channel, and dielectric-dependent PBE0 edges for the vibrating glass. The channel is two mirrored halves, whose backs are capped with hydrogen and face each other across a gap.", "check_against_measurements": {"summary": "Barriers for holes were compared with 18 photoemission values from three groups, mostly of simple oxides on GaN. A change of insulator within one group's values was 0.63 eV off, against 1.03 eV for predicting no change, but among the metal oxides alone it was hardly better than predicting no change. Barriers for electrons failed the same check (1.6 eV off, no better than no change), and oxynitrides, the interface's own dipole and the other properties are unchecked.", "properties": {"barrier for holes": {"bar": "missed, with an error in a change of 0.63 eV, where 0.5 was allowed and predicting no change gives 1.03", "least_change_taken_as_resolved": "0.65 eV"}}, "failed": {"barrier for electrons": "an error in a change of 1.63 eV, against a bar of 0.50 and 1.60 for predicting no change"}}, "known_limit": "Against 12 measured cases on GaN and SiC, ten of this method's conduction edges were within about 0.8 eV, as often high as low. MgO's was about 3 eV too low, and that of an oxide of Al and Ti 1.5 eV too high. So a change in the barrier for electrons between insulators was no better than predicting none.", "caveats": ["By our own rule, a cell is partly crystallised if its cations' strongest Bragg peak is over half a perfect crystal's. Glassy ones have 0.15 to 0.4 of it, and some lie between.", "The hybrid's gaps of these glasses can miss those of real films by about 2 eV either way. Silica's is 9.9 eV against a measured 8.9 (Afanas'ev and Stesmans, 2000), and MgO's barriers on GaN are 2.3 eV for holes and 0.1 for electrons, against a measured 1.2 and 2.8 (Supardan and colleagues, 2019)."], "quench_ps": 13.8, "partly_crystallised": false, "strongest_bragg_peak_of_the_cations": 0.221, "barriers_ev": {"electrons": 0.414, "holes": 1.839}, "r2scan_gap_at_one_k_point_ev": 2.193, "largest_force_left_ev_angstrom": 0.225, "structure_from_learned_potential": {"lattice_angstrom": [[9.228, 5.328, 0.0], [-9.228, 5.328, 0.0], [0.0, 0.0, 45.568]], "sites_fractional": [["Si", 0.0013, 0.5, 0.6024], ["Si", 0.1669, 0.8391, 0.598], ["Si", 0.0041, 0.0048, 0.601], ["Si", 0.1665, 0.3349, 0.6006], ["Si", 0.3334, 0.6692, 0.6018], ["Si", 0.3354, 0.1731, 0.6004], ["Si", 0.5073, 0.5068, 0.6025], ["Si", 0.6668, 0.8378, 0.6046], ["Si", 0.4936, 0.9969, 0.602], ["Si", 0.6642, 0.3347, 0.6025], ["Si", 0.8416, 0.6754, 0.6017], ["Si", 0.8338, 0.1682, 0.6017], ["C", 0.1659, 0.6676, 0.5876], ["C", 0.3352, 0.0064, 0.5866], ["C", 0.1685, 0.1705, 0.587], ["C", 0.3363, 0.5028, 0.5891], ["C", 0.4996, 0.8344, 0.588], ["C", 0.5021, 0.3384, 0.5874], ["C", 0.671, 0.6723, 0.5889], ["C", 0.835, 0.0028, 0.5888], ["C", 0.6648, 0.1664, 0.5894], ["C", 0.8342, 0.5014, 0.5892], ["C", 0.0016, 0.8395, 0.5859], ["C", 1.0, 0.3347, 0.5873], ["Si", 0.1663, 0.6662, 0.5461], ["Si", 0.3341, 0.0015, 0.5456], ["Si", 0.1668, 0.167, 0.5458], ["Si", 0.3343, 0.5007, 0.5466], ["Si", 0.5, 0.8334, 0.5466], ["Si", 0.5006, 0.3345, 0.5461], ["Si", 0.6673, 0.6678, 0.5469], ["Si", 0.8332, 0.0001, 0.5468], ["Si", 0.6661, 0.1663, 0.5468], ["Si", 0.8333, 0.5001, 0.5468], ["Si", 0.9996, 0.8344, 0.5454], ["Si", 0.9997, 0.3334, 0.5461], ["C", 0.1667, 0.5, 0.5324], ["C", 0.3333, 0.8333, 0.5324], ["C", 0.1667, 1.0, 0.5324], ["C", 0.3333, 0.3333, 0.5324], ["C", 0.5, 0.6667, 0.5324], ["C", 0.5, 0.1667, 0.5324], ["C", 0.6667, 0.5, 0.5324], ["C", 0.8333, 0.8333, 0.5324], ["C", 0.6667, 1.0, 0.5324], ["C", 0.8333, 0.3333, 0.5324], ["C", 0.0, 0.6667, 0.5324], ["C", 0.0, 0.1667, 0.5324], ["Si", 0.1667, 0.5, 0.4909], ["Si", 0.3333, 0.8333, 0.4909], ["Si", 0.1667, 1.0, 0.4909], ["Si", 0.3333, 0.3333, 0.4909], ["Si", 0.5, 0.6667, 0.4909], ["Si", 0.5, 0.1667, 0.4909], ["Si", 0.6667, 0.5, 0.4909], ["Si", 0.8333, 0.8333, 0.4909], ["Si", 0.6667, 1.0, 0.4909], ["Si", 0.8333, 0.3333, 0.4909], ["Si", 0.0, 0.6667, 0.4909], ["Si", 0.0, 0.1667, 0.4909], ["C", 0.1667, 0.6667, 0.477], ["C", 0.3333, 0.0, 0.477], ["C", 0.1667, 0.1667, 0.477], ["C", 0.3333, 0.5, 0.477], ["C", 0.5, 0.8333, 0.477], ["C", 0.5, 0.3333, 0.477], ["C", 0.6667, 0.6667, 0.477], ["C", 0.8333, 0.0, 0.477], ["C", 0.6667, 0.1667, 0.477], ["C", 0.8333, 0.5, 0.477], ["C", 0.0, 0.8333, 0.477], ["C", 0.0, 0.3333, 0.477], ["Si", 0.1667, 0.6667, 0.4356], ["Si", 0.3333, 0.0, 0.4356], ["Si", 0.1667, 0.1667, 0.4356], ["Si", 0.3333, 0.5, 0.4356], ["Si", 0.5, 0.8333, 0.4356], ["Si", 0.5, 0.3333, 0.4356], ["Si", 0.6667, 0.6667, 0.4356], ["Si", 0.8333, 0.0, 0.4356], ["Si", 0.6667, 0.1667, 0.4356], ["Si", 0.8333, 0.5, 0.4356], ["Si", 0.0, 0.8333, 0.4356], ["Si", 0.0, 0.3333, 0.4356], ["C", 1.0, 0.5, 0.4219], ["C", 0.1667, 0.8333, 0.4219], ["C", 0.0, 0.0, 0.4219], ["C", 0.1667, 0.3333, 0.4219], ["C", 0.3333, 0.6667, 0.4219], ["C", 0.3333, 0.1667, 0.4219], ["C", 0.5, 0.5, 0.4219], ["C", 0.6667, 0.8333, 0.4219], ["C", 0.5, 1.0, 0.4219], ["C", 0.6667, 0.3333, 0.4219], ["C", 0.8333, 0.6667, 0.4219], ["C", 0.8333, 0.1667, 0.4219], ["Si", 1.0, 0.5, 0.3804], ["Si", 0.1667, 0.8333, 0.3804], ["Si", 0.0, 0.0, 0.3804], ["Si", 0.1667, 0.3333, 0.3804], ["Si", 0.3333, 0.6667, 0.3804], ["Si", 0.3333, 0.1667, 0.3804], ["Si", 0.5, 0.5, 0.3804], ["Si", 0.6667, 0.8333, 0.3804], ["Si", 0.5, 1.0, 0.3804], ["Si", 0.6667, 0.3333, 0.3804], ["Si", 0.8333, 0.6667, 0.3804], ["Si", 0.8333, 0.1667, 0.3804], ["C", 0.1667, 0.6667, 0.3665], ["C", 0.3333, 0.0, 0.3665], ["C", 0.1667, 0.1667, 0.3665], ["C", 0.3333, 0.5, 0.3665], ["C", 0.5, 0.8333, 0.3665], ["C", 0.5, 0.3333, 0.3665], ["C", 0.6667, 0.6667, 0.3665], ["C", 0.8333, 0.0, 0.3665], ["C", 0.6667, 0.1667, 0.3665], ["C", 0.8333, 0.5, 0.3665], ["C", 0.0, 0.8333, 0.3665], ["C", 0.0, 0.3333, 0.3665], ["H", 0.1667, 0.6667, 0.3431], ["H", 0.3333, 0.0, 0.3431], ["H", 0.1667, 0.1667, 0.3431], ["H", 0.3333, 0.5, 0.3431], ["H", 0.5, 0.8333, 0.3431], ["H", 0.5, 0.3333, 0.3431], ["H", 0.6667, 0.6667, 0.3431], ["H", 0.8333, 0.0, 0.3431], ["H", 0.6667, 0.1667, 0.3431], ["H", 0.8333, 0.5, 0.3431], ["H", 0.0, 0.8333, 0.3431], ["H", 0.0, 0.3333, 0.3431], ["Si", 0.9999, 0.5043, 0.9997], ["Si", 0.1695, 0.8348, 0.9995], ["Si", 0.9995, 0.0024, 0.9992], ["Si", 0.1686, 0.3376, 0.9987], ["Si", 0.3307, 0.6672, 0.9999], ["Si", 0.3317, 0.1679, 0.9999], ["Si", 0.4996, 0.5051, 0.0001], ["Si", 0.6693, 0.8379, 0.0003], ["Si", 0.5, 0.9997, 0.0004], ["Si", 0.6649, 0.3337, 0.0006], ["Si", 0.8287, 0.6673, 0.999], ["Si", 0.8335, 0.1694, 0.9998], ["C", 0.166, 0.6679, 0.0144], ["C", 0.3341, 0.0025, 0.0138], ["C", 0.1665, 0.1696, 0.013], ["C", 0.3324, 0.5011, 0.0135], ["C", 0.4995, 0.8335, 0.0133], ["C", 0.4987, 0.3363, 0.0133], ["C", 0.6657, 0.6693, 0.0142], ["C", 0.8344, 0.0035, 0.0139], ["C", 0.6669, 0.1677, 0.0138], ["C", 0.8317, 0.5015, 0.013], ["C", 0.9993, 0.8342, 0.0121], ["C", 0.0014, 0.3367, 0.0128], ["Si", 0.1665, 0.6668, 0.0553], ["Si", 0.3333, 0.0003, 0.0552], ["Si", 0.1666, 0.1673, 0.0549], ["Si", 0.3328, 0.4999, 0.0552], ["Si", 0.4998, 0.8332, 0.0551], ["Si", 0.4997, 0.3339, 0.0551], ["Si", 0.6666, 0.6671, 0.0554], ["Si", 0.8336, 0.0006, 0.0552], ["Si", 0.6668, 0.1667, 0.0553], ["Si", 0.8332, 0.5005, 0.055], ["Si", 0.9997, 0.8334, 0.0545], ["Si", 0.0006, 0.334, 0.0548], ["C", 0.1667, 0.5, 0.0689], ["C", 0.3333, 0.8333, 0.0689], ["C", 0.1667, 1.0, 0.0689], ["C", 0.3333, 0.3333, 0.0689], ["C", 0.5, 0.6667, 0.0689], ["C", 0.5, 0.1667, 0.0689], ["C", 0.6667, 0.5, 0.0689], ["C", 0.8333, 0.8333, 0.0689], ["C", 0.6667, 1.0, 0.0689], ["C", 0.8333, 0.3333, 0.0689], ["C", 0.0, 0.6667, 0.0689], ["C", 0.0, 0.1667, 0.0689], ["Si", 0.1667, 0.5, 0.1105], ["Si", 0.3333, 0.8333, 0.1105], ["Si", 0.1667, 1.0, 0.1105], ["Si", 0.3333, 0.3333, 0.1105], ["Si", 0.5, 0.6667, 0.1105], ["Si", 0.5, 0.1667, 0.1105], ["Si", 0.6667, 0.5, 0.1105], ["Si", 0.8333, 0.8333, 0.1105], ["Si", 0.6667, 1.0, 0.1105], ["Si", 0.8333, 0.3333, 0.1105], ["Si", 0.0, 0.6667, 0.1105], ["Si", 0.0, 0.1667, 0.1105], ["C", 0.1667, 0.6667, 0.1244], ["C", 0.3333, 0.0, 0.1244], ["C", 0.1667, 0.1667, 0.1244], ["C", 0.3333, 0.5, 0.1244], ["C", 0.5, 0.8333, 0.1244], ["C", 0.5, 0.3333, 0.1244], ["C", 0.6667, 0.6667, 0.1244], ["C", 0.8333, 0.0, 0.1244], ["C", 0.6667, 0.1667, 0.1244], ["C", 0.8333, 0.5, 0.1244], ["C", 0.0, 0.8333, 0.1244], ["C", 0.0, 0.3333, 0.1244], ["Si", 0.1667, 0.6667, 0.1658], ["Si", 0.3333, 0.0, 0.1658], ["Si", 0.1667, 0.1667, 0.1658], ["Si", 0.3333, 0.5, 0.1658], ["Si", 0.5, 0.8333, 0.1658], ["Si", 0.5, 0.3333, 0.1658], ["Si", 0.6667, 0.6667, 0.1658], ["Si", 0.8333, 0.0, 0.1658], ["Si", 0.6667, 0.1667, 0.1658], ["Si", 0.8333, 0.5, 0.1658], ["Si", 0.0, 0.8333, 0.1658], ["Si", 0.0, 0.3333, 0.1658], ["C", 1.0, 0.5, 0.1795], ["C", 0.1667, 0.8333, 0.1795], ["C", 0.0, 0.0, 0.1795], ["C", 0.1667, 0.3333, 0.1795], ["C", 0.3333, 0.6667, 0.1795], ["C", 0.3333, 0.1667, 0.1795], ["C", 0.5, 0.5, 0.1795], ["C", 0.6667, 0.8333, 0.1795], ["C", 0.5, 1.0, 0.1795], ["C", 0.6667, 0.3333, 0.1795], ["C", 0.8333, 0.6667, 0.1795], ["C", 0.8333, 0.1667, 0.1795], ["Si", 1.0, 0.5, 0.221], ["Si", 0.1667, 0.8333, 0.221], ["Si", 0.0, 0.0, 0.221], ["Si", 0.1667, 0.3333, 0.221], ["Si", 0.3333, 0.6667, 0.221], ["Si", 0.3333, 0.1667, 0.221], ["Si", 0.5, 0.5, 0.221], ["Si", 0.6667, 0.8333, 0.221], ["Si", 0.5, 1.0, 0.221], ["Si", 0.6667, 0.3333, 0.221], ["Si", 0.8333, 0.6667, 0.221], ["Si", 0.8333, 0.1667, 0.221], ["C", 0.1667, 0.6667, 0.2349], ["C", 0.3333, 0.0, 0.2349], ["C", 0.1667, 0.1667, 0.2349], ["C", 0.3333, 0.5, 0.2349], ["C", 0.5, 0.8333, 0.2349], ["C", 0.5, 0.3333, 0.2349], ["C", 0.6667, 0.6667, 0.2349], ["C", 0.8333, 0.0, 0.2349], ["C", 0.6667, 0.1667, 0.2349], ["C", 0.8333, 0.5, 0.2349], ["C", 0.0, 0.8333, 0.2349], ["C", 0.0, 0.3333, 0.2349], ["H", 0.1667, 0.6667, 0.2583], ["H", 0.3333, 0.0, 0.2583], ["H", 0.1667, 0.1667, 0.2583], ["H", 0.3333, 0.5, 0.2583], ["H", 0.5, 0.8333, 0.2583], ["H", 0.5, 0.3333, 0.2583], ["H", 0.6667, 0.6667, 0.2583], ["H", 0.8333, 0.0, 0.2583], ["H", 0.6667, 0.1667, 0.2583], ["H", 0.8333, 0.5, 0.2583], ["H", 0.0, 0.8333, 0.2583], ["H", 0.0, 0.3333, 0.2583], ["O", 0.0043, 0.4803, 0.6386], ["O", 0.1248, 0.7658, 0.683], ["O", 0.7348, 0.9998, 0.7184], ["Ti", 0.4274, 0.465, 0.8233], ["Ti", 0.1711, 0.1764, 0.6654], ["Ti", 0.9904, 0.3161, 0.6602], ["Ti", 0.0559, 0.7116, 0.769], ["O", 0.3705, 0.8282, 0.8025], ["O", 0.5045, 0.007, 0.9642], ["O", 0.2328, 0.2158, 0.7501], ["O", 0.8252, 0.4423, 0.8627], ["O", 0.156, 0.4358, 0.7351], ["O", 0.5613, 0.4735, 0.8544], ["O", 0.2791, 0.2914, 0.8236], ["O", 0.5822, 0.3532, 0.6934], ["O", 0.3399, 0.1672, 0.9635], ["Ti", 0.0238, 0.862, 0.6634], ["Ba", 0.8783, 0.9089, 0.8267], ["O", 0.9994, 0.5175, 0.9635], ["O", 0.3163, 0.6557, 0.9643], ["O", 0.6305, 0.7906, 0.8623], ["Ti", 0.5422, 0.6582, 0.7716], ["O", 0.7997, 0.6575, 0.9633], ["Ti", 0.4296, 0.9291, 0.7664], ["O", 0.0572, 0.6918, 0.9119], ["Ba", 0.5457, 0.3126, 0.7572], ["Ti", 0.4912, 0.3462, 0.6605], ["O", 0.0833, 0.9073, 0.732], ["Ba", 0.8449, 0.544, 0.6812], ["O", 0.5041, 0.8094, 0.7527], ["Ti", 0.9713, 0.4119, 0.7331], ["O", 0.8455, 0.1723, 0.826], ["O", 0.1934, 0.5454, 0.9157], ["O", 0.3745, 0.4314, 0.9048], ["Ti", 0.5406, 0.6199, 0.8826], ["O", 0.713, 0.7659, 0.7523], ["Ti", 0.2442, 0.9032, 0.715], ["O", 0.4152, 0.0451, 0.7302], ["O", 0.7007, 0.642, 0.9067], ["Ti", 0.7257, 0.954, 0.7546], ["O", 0.071, 0.6075, 0.7954], ["O", 0.5694, 0.1319, 0.839], ["Ba", 0.325, 0.2048, 0.8773], ["O", 0.2333, 0.9708, 0.8457], ["Ti", 0.7075, 0.1879, 0.8088], ["Ti", 0.4653, 0.7497, 0.8296], ["Ba", 0.6099, 0.7447, 0.6904], ["O", 0.0504, 0.2137, 0.686], ["O", 0.6222, 0.8054, 0.8041], ["Ti", 0.9928, 0.1669, 0.9442], ["O", 0.7297, 0.3684, 0.8033], ["O", 0.6505, 0.3183, 0.9644], ["O", 0.4616, 0.9771, 0.6376], ["O", 0.3856, 0.5753, 0.8529], ["Ti", 0.2761, 0.3667, 0.7251], ["O", 0.643, 0.3298, 0.6384], ["O", 0.235, 0.7924, 0.7484], ["O", 0.3384, 0.195, 0.6369], ["O", 0.9278, 0.0368, 0.7697], ["Ti", 0.3253, 0.5177, 0.9327], ["O", 0.9076, 0.3488, 0.6937], ["Ti", 0.0846, 0.019, 0.7609], ["O", 0.843, 0.1738, 0.9636], ["Ti", 0.4932, 0.1567, 0.9477], ["Ti", 0.3846, 0.9857, 0.8269], ["O", 0.5219, 0.5069, 0.6392], ["O", 0.1823, 0.8269, 0.9643], ["O", 0.0287, 0.0159, 0.6373], ["O", 0.5211, 0.1735, 0.9099], ["Ba", 0.8, 0.4692, 0.9179], ["O", 0.8775, 0.7013, 0.6364], ["O", 0.4986, 0.5232, 0.9635], ["O", 0.6624, 0.8458, 0.6393], ["Ba", 0.0978, 0.6822, 0.856], ["Ba", 0.0885, 0.359, 0.7977], ["O", 0.1708, 0.8508, 0.6335], ["O", 0.3224, 0.6726, 0.6381], ["O", 0.0003, 0.0182, 0.9634], ["O", 0.0648, 0.8821, 0.7878], ["O", 0.3879, 0.8599, 0.6912], ["Ti", 0.1459, 0.6653, 0.9409], ["O", 0.6817, 0.8406, 0.9643], ["O", 0.1887, 0.0324, 0.6829], ["O", 0.8749, 0.2915, 0.7599], ["Ti", 0.737, 0.4868, 0.8357], ["O", 0.3699, 0.5802, 0.7995], ["O", 0.8416, 0.181, 0.6385], ["Ti", 0.6538, 0.6818, 0.9432], ["O", 0.8643, 0.6697, 0.831], ["O", 0.3305, 0.3378, 0.6853], ["Ba", 0.6599, 0.0376, 0.8848], ["O", 0.4184, 0.8574, 0.8545], ["O", 0.6385, 0.0575, 0.7757], ["Ba", 0.6236, 0.1122, 0.6841], ["O", 0.4044, 0.0687, 0.789], ["O", 0.955, 0.1362, 0.9079], ["O", 0.5658, 0.5129, 0.7932], ["O", 0.1514, 0.3217, 0.6368], ["O", 0.8822, 0.8068, 0.687], ["O", 0.5021, 0.6921, 0.9187], ["Ti", 0.2984, 0.8112, 0.6569], ["O", 0.1704, 0.3389, 0.9614], ["O", 0.9437, 0.5694, 0.7397], ["O", 0.4447, 0.5093, 0.7381]]}, "structure_after_r2scan": {"lattice_angstrom": [[9.228, 5.328, 0.0], [-9.228, 5.328, 0.0], [0.0, 0.0, 45.568]], "sites_fractional": [["Si", 0.0004, 0.4982, 0.6019], ["Si", 0.1658, 0.8363, 0.5985], ["Si", 0.0022, 0.0011, 0.601], ["Si", 0.1662, 0.3328, 0.6], ["Si", 0.3327, 0.6668, 0.6012], ["Si", 0.3339, 0.1692, 0.6002], ["Si", 0.5061, 0.5025, 0.6029], ["Si", 0.6657, 0.8351, 0.6044], ["Si", 0.4935, 0.9951, 0.602], ["Si", 0.6639, 0.3322, 0.602], ["Si", 0.8404, 0.6721, 0.6022], ["Si", 0.8329, 0.1658, 0.6011], ["C", 0.1655, 0.6659, 0.5875], ["C", 0.3341, 0.0032, 0.5867], ["C", 0.1673, 0.1676, 0.587], ["C", 0.3362, 0.5007, 0.589], ["C", 0.4991, 0.8327, 0.5879], ["C", 0.5008, 0.3352, 0.5874], ["C", 0.6697, 0.6693, 0.5892], ["C", 0.8338, 0.0001, 0.5886], ["C", 0.6641, 0.1642, 0.5891], ["C", 0.8333, 0.4994, 0.589], ["C", 0.0006, 0.8363, 0.5862], ["C", 0.9995, 0.3328, 0.587], ["Si", 0.1661, 0.666, 0.5461], ["Si", 0.3339, 0.0009, 0.5457], ["Si", 0.1666, 0.1665, 0.5458], ["Si", 0.3345, 0.5005, 0.5466], ["Si", 0.5, 0.8332, 0.5466], ["Si", 0.5004, 0.3341, 0.5462], ["Si", 0.6671, 0.6672, 0.5472], ["Si", 0.8331, 0.9996, 0.5467], ["Si", 0.6658, 0.1658, 0.5467], ["Si", 0.8331, 0.4998, 0.5468], ["Si", 0.9995, 0.8339, 0.5456], ["Si", 0.9996, 0.3331, 0.5459], ["C", 0.1667, 0.5, 0.5324], ["C", 0.3333, 0.8333, 0.5324], ["C", 0.1667, 1.0, 0.5324], ["C", 0.3333, 0.3333, 0.5324], ["C", 0.5, 0.6667, 0.5324], ["C", 0.5, 0.1667, 0.5324], ["C", 0.6667, 0.5, 0.5324], ["C", 0.8333, 0.8333, 0.5324], ["C", 0.6667, 1.0, 0.5324], ["C", 0.8333, 0.3333, 0.5324], ["C", 0.0, 0.6667, 0.5324], ["C", 0.0, 0.1667, 0.5324], ["Si", 0.1667, 0.5, 0.4909], ["Si", 0.3333, 0.8333, 0.4909], ["Si", 0.1667, 1.0, 0.4909], ["Si", 0.3333, 0.3333, 0.4909], ["Si", 0.5, 0.6667, 0.4909], ["Si", 0.5, 0.1667, 0.4909], ["Si", 0.6667, 0.5, 0.4909], ["Si", 0.8333, 0.8333, 0.4909], ["Si", 0.6667, 1.0, 0.4909], ["Si", 0.8333, 0.3333, 0.4909], ["Si", 0.0, 0.6667, 0.4909], ["Si", 0.0, 0.1667, 0.4909], ["C", 0.1667, 0.6667, 0.477], ["C", 0.3333, 0.0, 0.477], ["C", 0.1667, 0.1667, 0.477], ["C", 0.3333, 0.5, 0.477], ["C", 0.5, 0.8333, 0.477], ["C", 0.5, 0.3333, 0.477], ["C", 0.6667, 0.6667, 0.477], ["C", 0.8333, 0.0, 0.477], ["C", 0.6667, 0.1667, 0.477], ["C", 0.8333, 0.5, 0.477], ["C", 0.0, 0.8333, 0.477], ["C", 0.0, 0.3333, 0.477], ["Si", 0.1667, 0.6667, 0.4356], ["Si", 0.3333, 0.0, 0.4356], ["Si", 0.1667, 0.1667, 0.4356], ["Si", 0.3333, 0.5, 0.4356], ["Si", 0.5, 0.8333, 0.4356], ["Si", 0.5, 0.3333, 0.4356], ["Si", 0.6667, 0.6667, 0.4356], ["Si", 0.8333, 0.0, 0.4356], ["Si", 0.6667, 0.1667, 0.4356], ["Si", 0.8333, 0.5, 0.4356], ["Si", 0.0, 0.8333, 0.4356], ["Si", 0.0, 0.3333, 0.4356], ["C", 1.0, 0.5, 0.4219], ["C", 0.1667, 0.8333, 0.4219], ["C", 0.0, 0.0, 0.4219], ["C", 0.1667, 0.3333, 0.4219], ["C", 0.3333, 0.6667, 0.4219], ["C", 0.3333, 0.1667, 0.4219], ["C", 0.5, 0.5, 0.4219], ["C", 0.6667, 0.8333, 0.4219], ["C", 0.5, 1.0, 0.4219], ["C", 0.6667, 0.3333, 0.4219], ["C", 0.8333, 0.6667, 0.4219], ["C", 0.8333, 0.1667, 0.4219], ["Si", 1.0, 0.5, 0.3804], ["Si", 0.1667, 0.8333, 0.3804], ["Si", 0.0, 0.0, 0.3804], ["Si", 0.1667, 0.3333, 0.3804], ["Si", 0.3333, 0.6667, 0.3804], ["Si", 0.3333, 0.1667, 0.3804], ["Si", 0.5, 0.5, 0.3804], ["Si", 0.6667, 0.8333, 0.3804], ["Si", 0.5, 1.0, 0.3804], ["Si", 0.6667, 0.3333, 0.3804], ["Si", 0.8333, 0.6667, 0.3804], ["Si", 0.8333, 0.1667, 0.3804], ["C", 0.1667, 0.6667, 0.3665], ["C", 0.3333, 0.0, 0.3665], ["C", 0.1667, 0.1667, 0.3665], ["C", 0.3333, 0.5, 0.3665], ["C", 0.5, 0.8333, 0.3665], ["C", 0.5, 0.3333, 0.3665], ["C", 0.6667, 0.6667, 0.3665], ["C", 0.8333, 0.0, 0.3665], ["C", 0.6667, 0.1667, 0.3665], ["C", 0.8333, 0.5, 0.3665], ["C", 0.0, 0.8333, 0.3665], ["C", 0.0, 0.3333, 0.3665], ["H", 0.1667, 0.6667, 0.3431], ["H", 0.3333, 0.0, 0.3431], ["H", 0.1667, 0.1667, 0.3431], ["H", 0.3333, 0.5, 0.3431], ["H", 0.5, 0.8333, 0.3431], ["H", 0.5, 0.3333, 0.3431], ["H", 0.6667, 0.6667, 0.3431], ["H", 0.8333, 0.0, 0.3431], ["H", 0.6667, 0.1667, 0.3431], ["H", 0.8333, 0.5, 0.3431], ["H", 0.0, 0.8333, 0.3431], ["H", 0.0, 0.3333, 0.3431], ["Si", 0.9997, 0.5013, 0.9999], ["Si", 0.1693, 0.8318, 0.9995], ["Si", 1.0, 0.9994, 0.9999], ["Si", 0.1691, 0.3352, 0.9997], ["Si", 0.331, 0.6646, 0.9999], ["Si", 0.3305, 0.165, 0.0004], ["Si", 0.4994, 0.5015, 0.0009], ["Si", 0.6691, 0.8343, 0.9997], ["Si", 0.5, 0.9972, 0.0002], ["Si", 0.6638, 0.3304, 0.0005], ["Si", 0.8293, 0.664, 0.9995], ["Si", 0.8346, 0.1666, 0.9991], ["C", 0.1661, 0.6655, 0.0144], ["C", 0.3338, 0.9997, 0.0138], ["C", 0.166, 0.167, 0.0137], ["C", 0.3329, 0.4995, 0.0139], ["C", 0.5001, 0.8314, 0.013], ["C", 0.4985, 0.3334, 0.0136], ["C", 0.6661, 0.6669, 0.0144], ["C", 0.8338, 0.0005, 0.0136], ["C", 0.6676, 0.1653, 0.0134], ["C", 0.8314, 0.4981, 0.0132], ["C", 0.9997, 0.8315, 0.0124], ["C", 0.001, 0.3342, 0.0129], ["Si", 0.1665, 0.6664, 0.0553], ["Si", 0.3332, 0.9997, 0.0551], ["Si", 0.1666, 0.1668, 0.0552], ["Si", 0.3329, 0.4997, 0.0553], ["Si", 0.4999, 0.8329, 0.0549], ["Si", 0.4996, 0.3334, 0.0552], ["Si", 0.6666, 0.6668, 0.0554], ["Si", 0.8332, 0.0001, 0.055], ["Si", 0.6672, 0.1663, 0.055], ["Si", 0.8329, 0.4997, 0.055], ["Si", 0.9998, 0.8328, 0.0546], ["Si", 0.0002, 0.3335, 0.0548], ["C", 0.1667, 0.5, 0.0689], ["C", 0.3333, 0.8333, 0.0689], ["C", 0.1667, 1.0, 0.0689], ["C", 0.3333, 0.3333, 0.0689], ["C", 0.5, 0.6667, 0.0689], ["C", 0.5, 0.1667, 0.0689], ["C", 0.6667, 0.5, 0.0689], ["C", 0.8333, 0.8333, 0.0689], ["C", 0.6667, 1.0, 0.0689], ["C", 0.8333, 0.3333, 0.0689], ["C", 0.0, 0.6667, 0.0689], ["C", 0.0, 0.1667, 0.0689], ["Si", 0.1667, 0.5, 0.1105], ["Si", 0.3333, 0.8333, 0.1105], ["Si", 0.1667, 1.0, 0.1105], ["Si", 0.3333, 0.3333, 0.1105], ["Si", 0.5, 0.6667, 0.1105], ["Si", 0.5, 0.1667, 0.1105], ["Si", 0.6667, 0.5, 0.1105], ["Si", 0.8333, 0.8333, 0.1105], ["Si", 0.6667, 1.0, 0.1105], ["Si", 0.8333, 0.3333, 0.1105], ["Si", 0.0, 0.6667, 0.1105], ["Si", 0.0, 0.1667, 0.1105], ["C", 0.1667, 0.6667, 0.1244], ["C", 0.3333, 0.0, 0.1244], ["C", 0.1667, 0.1667, 0.1244], ["C", 0.3333, 0.5, 0.1244], ["C", 0.5, 0.8333, 0.1244], ["C", 0.5, 0.3333, 0.1244], ["C", 0.6667, 0.6667, 0.1244], ["C", 0.8333, 0.0, 0.1244], ["C", 0.6667, 0.1667, 0.1244], ["C", 0.8333, 0.5, 0.1244], ["C", 0.0, 0.8333, 0.1244], ["C", 0.0, 0.3333, 0.1244], ["Si", 0.1667, 0.6667, 0.1658], ["Si", 0.3333, 0.0, 0.1658], ["Si", 0.1667, 0.1667, 0.1658], ["Si", 0.3333, 0.5, 0.1658], ["Si", 0.5, 0.8333, 0.1658], ["Si", 0.5, 0.3333, 0.1658], ["Si", 0.6667, 0.6667, 0.1658], ["Si", 0.8333, 0.0, 0.1658], ["Si", 0.6667, 0.1667, 0.1658], ["Si", 0.8333, 0.5, 0.1658], ["Si", 0.0, 0.8333, 0.1658], ["Si", 0.0, 0.3333, 0.1658], ["C", 1.0, 0.5, 0.1795], ["C", 0.1667, 0.8333, 0.1795], ["C", 0.0, 0.0, 0.1795], ["C", 0.1667, 0.3333, 0.1795], ["C", 0.3333, 0.6667, 0.1795], ["C", 0.3333, 0.1667, 0.1795], ["C", 0.5, 0.5, 0.1795], ["C", 0.6667, 0.8333, 0.1795], ["C", 0.5, 1.0, 0.1795], ["C", 0.6667, 0.3333, 0.1795], ["C", 0.8333, 0.6667, 0.1795], ["C", 0.8333, 0.1667, 0.1795], ["Si", 1.0, 0.5, 0.221], ["Si", 0.1667, 0.8333, 0.221], ["Si", 0.0, 0.0, 0.221], ["Si", 0.1667, 0.3333, 0.221], ["Si", 0.3333, 0.6667, 0.221], ["Si", 0.3333, 0.1667, 0.221], ["Si", 0.5, 0.5, 0.221], ["Si", 0.6667, 0.8333, 0.221], ["Si", 0.5, 1.0, 0.221], ["Si", 0.6667, 0.3333, 0.221], ["Si", 0.8333, 0.6667, 0.221], ["Si", 0.8333, 0.1667, 0.221], ["C", 0.1667, 0.6667, 0.2349], ["C", 0.3333, 0.0, 0.2349], ["C", 0.1667, 0.1667, 0.2349], ["C", 0.3333, 0.5, 0.2349], ["C", 0.5, 0.8333, 0.2349], ["C", 0.5, 0.3333, 0.2349], ["C", 0.6667, 0.6667, 0.2349], ["C", 0.8333, 0.0, 0.2349], ["C", 0.6667, 0.1667, 0.2349], ["C", 0.8333, 0.5, 0.2349], ["C", 0.0, 0.8333, 0.2349], ["C", 0.0, 0.3333, 0.2349], ["H", 0.1667, 0.6667, 0.2583], ["H", 0.3333, 0.0, 0.2583], ["H", 0.1667, 0.1667, 0.2583], ["H", 0.3333, 0.5, 0.2583], ["H", 0.5, 0.8333, 0.2583], ["H", 0.5, 0.3333, 0.2583], ["H", 0.6667, 0.6667, 0.2583], ["H", 0.8333, 0.0, 0.2583], ["H", 0.6667, 0.1667, 0.2583], ["H", 0.8333, 0.5, 0.2583], ["H", 0.0, 0.8333, 0.2583], ["H", 0.0, 0.3333, 0.2583], ["O", 0.0036, 0.4794, 0.6381], ["O", 0.1337, 0.759, 0.6836], ["O", 0.7235, 0.9458, 0.7173], ["Ti", 0.4153, 0.4169, 0.8252], ["Ti", 0.1647, 0.1693, 0.6645], ["Ti", 0.9921, 0.3157, 0.6584], ["Ti", 0.0603, 0.679, 0.7706], ["O", 0.3676, 0.7913, 0.8058], ["O", 0.5024, 0.0029, 0.9639], ["O", 0.2346, 0.1782, 0.7504], ["O", 0.8252, 0.4138, 0.8644], ["O", 0.1493, 0.3943, 0.7369], ["O", 0.5559, 0.4362, 0.856], ["O", 0.2591, 0.2479, 0.8268], ["O", 0.5754, 0.3216, 0.6932], ["O", 0.3333, 0.1621, 0.9641], ["Ti", 0.0215, 0.855, 0.6646], ["Ba", 0.8705, 0.8708, 0.8256], ["O", 0.9995, 0.5118, 0.9637], ["O", 0.3166, 0.6505, 0.9643], ["O", 0.6183, 0.7519, 0.8633], ["Ti", 0.5359, 0.6127, 0.7736], ["O", 0.8022, 0.6506, 0.9638], ["Ti", 0.4438, 0.8965, 0.7703], ["O", 0.0539, 0.682, 0.912], ["Ba", 0.5631, 0.2797, 0.7578], ["Ti", 0.4902, 0.3284, 0.6603], ["O", 0.0961, 0.8698, 0.7323], ["Ba", 0.8385, 0.5347, 0.682], ["O", 0.5043, 0.7652, 0.7553], ["Ti", 0.9724, 0.3892, 0.731], ["O", 0.8466, 0.1294, 0.8236], ["O", 0.1945, 0.5393, 0.9157], ["O", 0.3725, 0.4117, 0.9076], ["Ti", 0.5327, 0.5797, 0.8839], ["O", 0.712, 0.7172, 0.7557], ["Ti", 0.255, 0.8528, 0.719], ["O", 0.4196, 0.0023, 0.736], ["O", 0.6947, 0.6128, 0.9083], ["Ti", 0.7232, 0.9025, 0.7535], ["O", 0.0638, 0.5666, 0.7966], ["O", 0.5781, 0.0735, 0.846], ["Ba", 0.2644, 0.1585, 0.8828], ["O", 0.2397, 0.9437, 0.8495], ["Ti", 0.692, 0.1337, 0.8121], ["Ti", 0.4566, 0.7029, 0.832], ["Ba", 0.5872, 0.708, 0.6857], ["O", 0.0442, 0.2099, 0.6848], ["O", 0.6119, 0.7519, 0.8069], ["Ti", 0.0067, 0.1651, 0.9451], ["O", 0.7235, 0.3176, 0.8068], ["O", 0.645, 0.312, 0.9643], ["O", 0.4623, 0.9747, 0.6379], ["O", 0.3765, 0.5297, 0.8549], ["Ti", 0.2753, 0.3324, 0.7261], ["O", 0.6441, 0.3247, 0.6381], ["O", 0.2424, 0.7444, 0.7512], ["O", 0.3348, 0.1839, 0.6369], ["O", 0.9279, 0.9962, 0.7679], ["Ti", 0.3257, 0.5115, 0.9334], ["O", 0.9058, 0.3437, 0.6918], ["Ti", 0.088, 0.9833, 0.76], ["O", 0.8494, 0.1699, 0.9627], ["Ti", 0.4845, 0.1504, 0.9477], ["Ti", 0.3888, 0.946, 0.8326], ["O", 0.5175, 0.4949, 0.6397], ["O", 0.1813, 0.8221, 0.9641], ["O", 0.0236, 0.0083, 0.6372], ["O", 0.4978, 0.1503, 0.91], ["Ba", 0.8016, 0.447, 0.9186], ["O", 0.874, 0.693, 0.637], ["O", 0.498, 0.5154, 0.9643], ["O", 0.6596, 0.8422, 0.6392], ["Ba", 0.0922, 0.6416, 0.8568], ["Ba", 0.0755, 0.3145, 0.7956], ["O", 0.1698, 0.8454, 0.6341], ["O", 0.3211, 0.6686, 0.6377], ["O", 0.0053, 0.0138, 0.964], ["O", 0.0757, 0.8545, 0.7883], ["O", 0.3939, 0.8368, 0.6913], ["Ti", 0.145, 0.6599, 0.9411], ["O", 0.6798, 0.8311, 0.9636], ["O", 0.1685, 0.0264, 0.6834], ["O", 0.8487, 0.2603, 0.753], ["Ti", 0.7302, 0.4472, 0.8369], ["O", 0.3609, 0.5353, 0.8017], ["O", 0.8404, 0.177, 0.6378], ["Ti", 0.655, 0.667, 0.944], ["O", 0.8559, 0.629, 0.8299], ["O", 0.3296, 0.3243, 0.6857], ["Ba", 0.6114, 0.9627, 0.8941], ["O", 0.3949, 0.8012, 0.8584], ["O", 0.6507, 0.0091, 0.777], ["Ba", 0.6398, 0.0899, 0.6844], ["O", 0.4505, 0.0486, 0.7952], ["O", 0.0025, 0.1382, 0.9082], ["O", 0.5511, 0.4589, 0.7948], ["O", 0.1528, 0.3208, 0.6362], ["O", 0.8782, 0.7933, 0.6881], ["O", 0.5024, 0.6776, 0.9183], ["Ti", 0.3009, 0.8081, 0.6565], ["O", 0.1738, 0.3356, 0.9626], ["O", 0.952, 0.5496, 0.7399], ["O", 0.4419, 0.4709, 0.7399]]}, "definitions": "The barrier for holes is the channel's valence edge less the insulator's, and that for electrons is the insulator's conduction edge less the channel's. By our own rule, the glass's valence edge passes over one filled level for every 20 anions, which in oxides usually puts it 0.2 to 0.7 eV under the highest, and with nitrogen can put it further. Its conduction edge passes over up to as many empty levels that are spread over fewer than ten atoms.", "run_times": ["r²SCAN and HSE06 on the channel's crystal (8 atoms): 8 s on 16 vCPUs (Intel Xeon).", "melt, quench and vibrations of the glass with PET-MAD, 6 runs (100 atoms): 985 to 2,118 s each on 4 vCPUs (AMD EPYC, Intel Xeon).", "r²SCAN relaxation of the glass in the DFT code, 6 runs (100 atoms): 268 to 1,033 s each on 16 vCPUs (Intel Xeon).", "levels of the glass in the DFT code, once with HSE06 and twice with dielectric-dependent PBE0, 6 runs (100 atoms): 433 to 923 s each on 16 vCPUs (Intel Xeon).", "melt and quench of the insulator on the channel with PET-MAD, 10 runs (272 atoms): 665 to 1,252 s each on 16 vCPUs (AMD EPYC, Intel Xeon).", "r²SCAN relaxation of the stack in the DFT code, 10 runs (368 atoms): 292 to 510 s each on 16 vCPUs (Intel Xeon)."]}